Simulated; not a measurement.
{"formula": "SrYAgSeS2", "space_group": "Cmcm", "property": "Seebeck coefficient against doping and temperature", "of": {"carriers": "holes"}, "method": {"name": "Boltzmann equation at a constant relaxation time, on r²SCAN's bands with spin–orbit coupling", "program": "The DFT code and BoltzTraP2 26.3.1", "known_error": "In our only tests with gaps over 1 eV in r²SCAN, on three oxides and TiCoSb, whose gaps reach 2.2 eV, it fell short of all 14 measured coefficients, typically by a third. Our checks add no k-points between the lines that a note describes, so a value can occasionally be off by several times what they show, above all where many bands cross near an edge, as in a supercell."}, "notes": ["Each mass is that of one parabolic band with as many holes and the same conductivity or Seebeck coefficient.", "The values without an axis are for grains of all orientations side by side.", "While one sign of carrier conducts, the coefficient depends on how the relaxation time changes with energy, and not on its length. The second set of values has scattering in proportion to the density of states, which in doped crystals missed measurements by more, nearly always falling short, and sometimes had the wrong sign.", "Doping only moves the Fermi level in the static crystal's bands, which is crude at 10²¹ per cm³. Phonon drag and polarons are left out, and whether the crystal can be so doped or so heated isn't calculated.", "The remaining notes are on the crystal's structure and ground state.", "r²SCAN puts Cu's and Ag's filled d levels too high, so such a compound's gap is typically 0.6 to 1.1 eV too narrow, and can close."], "values": {"net_doping_per_cm3": [1e+18, 1e+19, 1e+20, 1e+21], "seebeck_coefficient_microvolt_per_K": {"300 K": [513, 320, 163, 60], "600 K": [647, 450, 262, 103], "900 K": [707, 509, 314, 134]}, "seebeck_coefficient_with_scattering_by_density_of_states_microvolt_per_K": {"300 K": [426, 233, 79, 39], "600 K": [550, 354, 175, 67], "900 K": [625, 428, 239, 89]}, "seebeck_coefficient_by_axis_microvolt_per_K": {"a": {"300 K": [509, 316, 162, 62], "600 K": [648, 452, 265, 106], "900 K": [711, 513, 318, 138]}, "b": {"300 K": [506, 312, 143, 39], "600 K": [618, 421, 233, 101], "900 K": [701, 503, 312, 169]}, "c": {"300 K": [518, 325, 166, 61], "600 K": [648, 451, 263, 99], "900 K": [703, 505, 310, 125]}}, "conductivity_over_relaxation_time_1e18_per_ohm_m_s": {"300 K": [0.03, 0.29, 2.5, 22], "600 K": [0.024, 0.24, 2.4, 21], "900 K": [0.022, 0.22, 2.2, 19]}, "conductivity_over_relaxation_time_by_axis_1e18_per_ohm_m_s": {"a": {"300 K": [0.042, 0.41, 3.5, 32], "600 K": [0.035, 0.34, 3.3, 31], "900 K": [0.032, 0.31, 3.1, 29]}, "b": {"300 K": [0.006, 0.059, 0.51, 2.7], "600 K": [0.0042, 0.042, 0.39, 2.6], "900 K": [0.0035, 0.034, 0.33, 2.8]}, "c": {"300 K": [0.04, 0.4, 3.6, 32], "600 K": [0.034, 0.34, 3.3, 30], "900 K": [0.031, 0.31, 3.0, 27]}}, "undoped_seebeck_coefficient_microvolt_per_K": {"900 K": -183}, "undoped_seebeck_coefficient_with_scattering_by_density_of_states_microvolt_per_K": {"900 K": -538}, "undoped_seebeck_coefficient_by_axis_microvolt_per_K": {"a": {"900 K": -378}, "b": {"900 K": -753}, "c": {"900 K": 414}}, "undoped_conductivity_over_relaxation_time_1e18_per_ohm_m_s": {"900 K": 4.8e-05}, "undoped_conductivity_over_relaxation_time_by_axis_1e18_per_ohm_m_s": {"a": {"900 K": 8.5e-05}, "b": {"900 K": 1.7e-05}, "c": {"900 K": 4.4e-05}}, "undoped_carriers_of_each_sign_per_cm3": {"900 K": 920000000000000.0}, "fermi_level_below_the_valence_band_top_eV": {"300 K": [-0.09, -0.02, 0.05, 0.21], "600 K": [-0.24, -0.12, 0.0, 0.2], "900 K": [-0.43, -0.25, -0.06, 0.17]}, "conductivity_mass_in_electron_masses": {"300 K": [0.95, 0.97, 1.1, 1.3], "600 K": [1.2, 1.2, 1.2, 1.3], "900 K": [1.3, 1.3, 1.3, 1.4]}, "seebeck_mass_in_electron_masses": {"300 K": [1.2, 1.2, 1.5, 2.0], "600 K": [1.6, 1.6, 1.7, 1.9], "900 K": [1.7, 1.7, 1.8, 1.7]}, "highest_power_factor_over_relaxation_time_1e10_W_per_m_K2_s": {"300 K": 9.3, "600 K": 24, "900 K": 36}, "doping_at_that_power_factor_per_cm3": {"300 K": 5e+20, "600 K": 6e+20, "900 K": 7e+20}, "seebeck_coefficient_at_that_power_factor_microvolt_per_K": {"300 K": 94, "600 K": 141, "900 K": 162}, "with_a_coefficient_of_at_least_100_microvolt_per_K": {"highest_power_factor_over_relaxation_time_1e10_W_per_m_K2_s": {"300 K": 9.3}, "doping_at_that_power_factor_per_cm3": {"300 K": 4e+20}, "seebeck_coefficient_at_that_power_factor_microvolt_per_K": {"300 K": 100}}, "gap_of_these_bands_eV": 1.9}, "structure": {"cell": {"a": 4.06, "b": 13.579, "c": 10.621}, "sites": [["Ag", "4c", 0, 0.4747, 0.25], ["Sr", "4c", 0, 0.765, 0.25], ["Y", "4a", 0, 0, 0], ["Se", "4c", 0, 0.0961, 0.25], ["S", "8f", 0, 0.3667, 0.0605]], "relaxed_in": "r²SCAN", "starting_structure": "a calculated one from the Open Quantum Materials Database"}, "ground_state": {"method": "r²SCAN", "program": "dft", "energy_above_hull_meV_per_atom": 70, "magnetic_order": "none"}, "notes_on_the_results": {"notes": ["The bands have a gap of 1.90 eV, against a gap of 1.95 eV without spin–orbit coupling.", "Within 0.3 eV of their top, the valence bands have maxima at Γ (one valley) and at Γ (one valley, 0.09 eV lower).", "The sums count the calculated bands' states within 1.2 eV of the band edges, with BoltzTraP2's limit on the Fermi function's argument (fd._FD_XMAX) set to 60. For the second set, our script finds the mean squared velocity at each energy in bins of 0.005 meV, on up to eight randomly shifted k-meshes.", "BoltzTraP2 interpolated the bands from 408 k-points that symmetry leaves distinct, and misses further points near the edges by about 1 meV. The crystal's lattice planes lie up to 10.6 Å apart, so each k-point near a band edge was put on a line of 12 across the zone, at right angles to those planes. As a check, the sums were repeated with lines of half as many, and with a Fourier series that is smoother from one line to the next, each time with other random shifts. That changes the given tables of Seebeck coefficients and conductivities by 2% or less, with a coefficient's size taken as at least 86 μV/K and at most 500.", "The undoped values hang on the gap, and the coefficient above all on the assumption that electrons and holes have the same relaxation time. At 900 K they hold only for a perfect crystal, since a real one's defects can outnumber so few carriers. At 300 and 600 K so few carriers cross the gap that they aren't given.", "The highest power factor is sought among the dopings of 10¹⁷ to 10²¹ per cm³ that give the coefficient the carriers' own sign, and leave the Fermi level within 0.5 eV of the gap. At 300 K its coefficient is under 100 μV/K in size, so the carriers' own conduction of heat would leave a poor thermoelectric."]}, "run_times": {"this_property": ["r²SCAN+SOC single point with band energies, 3 runs (12 atoms, 48 k-points): from 25 s (bands at 34 k-points) to 59 s (bands at 84 k-points) on 16 vCPUs (Intel Xeon), summing to 2.4 min.", "r²SCAN+SOC single point with band energies (12 atoms, 48 k-points, bands at 229 k-points): 4.8 min on 16 vCPUs (Intel Xeon).", "BoltzTraP2, band interpolation and Boltzmann transport, 3 runs (12 atoms, 10 bands): from 17 s to 20 s (both of those: 408 irreducible k-points) on 4 vCPUs (AMD EPYC), summing to 56 s.", "BoltzTraP2, band interpolation and search for valleys (12 atoms, 10 bands, 185 irreducible k-points): 2 s on 4 vCPUs (AMD EPYC).", "Together these used 2.0 vCPU-hours."]}}